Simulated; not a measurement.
{"material": "Ni₂Ga", "family": "compounds of solder joints and wire bonds", "design": {"compound": "Ni2Ga", "pad": "Ni", "solder": "Ga"}, "formula": "Ni2Ga", "started_from": "a structure of the plain compound from a list of calculated crystals, which a learned potential may have relaxed", "space_group_of_that_start": "P6_3/mmc", "method": "r²SCAN, at 0 K, with the cell and atoms relaxed and without spin–orbit coupling", "check_against_measurements": {"summary": "For plain compounds the change of volume passed its check against diffraction, where differences between two missed by 1.6 percentage points (root mean square, 106 crystals), or 2.1 for those of Fe and Co (19). Differences in the heat missed calorimetry's by 11 kJ for each mole of atoms on 44 crystals, and by 9 on 8 of Fe and Co. Young's modulus was compared with measurements on 15, one of them calculated in another structure, while Fe₃Al, tried later, gave no value. The energy above rivals is unchecked.", "properties": {"change of volume": {"bar": "met", "least_change_taken_as_resolved": "2.2 percentage points"}, "heat of reaction": {"bar": "missed, with an error in a change of 11 kJ for each mole of atoms, against a bar of 8 and 27 for predicting no change", "least_change_taken_as_resolved": "11.1 kJ/mol of atoms"}, "Young's modulus": {"bar": "missed, with an error in a ratio of a factor of 1.33, against a bar of 1.22 and 1.58 for predicting no change", "least_change_taken_as_resolved": "34%"}}}, "warnings": "The compound is in the lowest of the ordered structures that were tried, which isn't always the one that is known, and it may form only when hot or under pressure. Most measured compounds of Cu, Ni, Fe and Co give out more heat than is calculated, so a positive heat needn't mean that one doesn't form. The rivals are the elements and a list of binary compounds, calculated in the same way, with no solid solutions or ternary compounds. Phonons aren't tested.", "volume_change_on_forming_from_the_solid_elements_percent": -14.63, "heat_of_formation_kJ_per_mole_of_atoms": -29.09, "energy_above_its_rivals_kJ_per_mole_of_atoms": 2.95, "rivals_lowest_mixture_by_shares_of_the_atoms": {"Ni3Ga": 0.333, "Ni5Ga3": 0.667}, "largest_move_of_an_atom_on_relaxing_angstrom": 0.0, "largest_strain_of_the_cells_shape_percent": 0.3, "passes_the_test_of_stability": true, "test_of_stability": "On relaxing, no atom moves by over 0.6 Å and the cell's shape strains by at most 12%. The crystal also lies at most 5 kJ for each mole of atoms above its rivals, or, if the compound without additives already lies above its own rivals, at most 5 kJ more than that.", "volume_cubic_angstrom_per_atom": 11.447, "density_g_per_cm3": 9.048, "structure_before_relaxing": {"cell_angstrom": [[4.0465, 0.0, 0.0], [-2.0232, 3.5043, 0.0], [0.0, 0.0, 5.0014]], "symbols": ["Ga", "Ga", "Ni", "Ni", "Ni", "Ni"], "fractional_positions": [[0.33333, 0.66667, 0.25], [0.66667, 0.33333, 0.75], [0.0, 0.0, 0.0], [0.66667, 0.33333, 0.25], [0.33333, 0.66667, 0.75], [0.0, 0.0, 0.5]]}, "structure_after_relaxing": {"cell_angstrom": [[3.9971, 0.0, 0.0], [-1.9986, 3.4616, 0.0], [0.0, 0.0, 4.9638]], "symbols": ["Ga", "Ga", "Ni", "Ni", "Ni", "Ni"], "fractional_positions": [[0.33333, 0.66667, 0.25], [0.66667, 0.33333, 0.75], [0.0, 0.0, 0.0], [0.66667, 0.33333, 0.25], [0.33333, 0.66667, 0.75], [0.0, 0.0, 0.5]]}, "hill_moduli_GPa": {"young": 170.6, "bulk": 190.8, "shear": 63.1}, "elastic_constants_in_the_relaxed_structures_axes_GPa": [[322.9, 189.3, 85.0, 0.0, -0.0, -0.0], [189.3, 322.9, 85.0, 0.0, -0.0, -0.0], [85.0, 85.0, 357.8, 0.0, 0.0, -0.0], [0.0, 0.0, 0.0, 37.1, -0.0, 0.0], [-0.0, -0.0, 0.0, -0.0, 37.1, -0.0], [-0.0, -0.0, -0.0, 0.0, -0.0, 66.8]], "elasticity": "Voigt order xx, yy, zz, yz, xz, xy, with engineering shears, from stresses under strains of about 1% with the atoms relaxed. The moduli are Hill's means for random grains.", "run_times": ["r²SCAN relaxation of the cell, 2 runs (6 atoms): 55 to 114 s each on 4 vCPUs (AMD EPYC).", "r²SCAN relaxation in a strained cell, 3 runs (6 atoms): 62 to 253 s each on 16 vCPUs (Intel Xeon).", "r²SCAN relaxation in a strained cell, 2 runs (6 atoms): 34 to 35 s each on 4 vCPUs (AMD EPYC).", "r²SCAN bands in the DFT code (6 atoms): 12 s on 16 vCPUs (Intel Xeon)."]}